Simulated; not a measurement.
{"formula": "Y3CuGeS7", "space_group": "P6_3", "property": "point defect", "of": {"defect": "Mg on Cu's site"}, "method": {"name": "HSE06 supercell at one k-point, with the atoms held where r²SCAN left them after a search in PBEsol, and corrected for its size", "program": "VASP 6.6.1, with our DFT code for the band gap and the permittivities, and pydefect 0.10.1 for the correction"}, "notes": ["Charges from +1 to −1 were calculated, in a supercell of 48 atoms whose images lie 9.8 Å apart. There, at one mean-value k-point, away from Γ, VASP relaxed ten defect structures with PBEsol, and then, with r²SCAN, the best at each charge that the defect held. A relaxation stops, often at its first step in the second functional, once it is predicted to gain under 4 meV more in the first or 8 meV in the second, and that gain is counted. One that runs out of steps may have up to 50 meV left. The size correction (after Kumagai and Oba) uses a static permittivity of 14.6 to 16.4 by axis.", "This Mg has its usual valence at a charge of +1, so at −1 the last electrons may be trapped on the host's atoms beside it, or lie in its own 3s shell. Only the nearest neighbours are listed, so longer bonds may be left out.", "The remaining notes are on the crystal's structure and ground state.", "r²SCAN puts Cu's and Ag's filled d levels too high, so such a compound's gap is typically 0.6 to 1.1 eV too narrow, and can close."], "caution": "Some of these results are doubtful; see the notes after them.", "structure": {"cell": {"a": 9.844, "c": 5.855}, "sites": [["Y", "6c", 0.1359, 0.3582, 0], ["Cu", "2a", 0, 0, 0.0673], ["Ge", "2b", "1/3", "2/3", 0.4185], ["S", "2b", "1/3", "2/3", 0.7929], ["S", "6c", 0.0987, 0.577, 0.2593], ["S", "6c", 0.1013, 0.2581, 0.5462]], "relaxed_in": "r²SCAN", "starting_structure": "a calculated one from the Materials Project"}, "values": {"host_band_gap_eV": 2.86, "stable_charges": [1, -1], "transition_levels": [{"charges": "+1/-1", "above_valence_band_eV": 2.5, "below_conduction_band_eV": 0.36}]}, "ground_state": {"method": "r²SCAN", "program": "our DFT code", "energy_above_hull_meV_per_atom": 0, "magnetic_order": "none"}, "notes_on_the_results": {"notes": ["VASP then ran HSE06 on two of the defect's structures and on the perfect cell, with the atoms held. Those are the states that were stable in r²SCAN or might become so, and the hybrid hasn't tested any other charge. The valence-band top is the perfect cell's highest level, moved by r²SCAN's step from its k-point to the true top, and the gap of 2.9 eV is HSE06's by our DFT code.", "As the Fermi level rises through the gap, the defect's charge goes from +1 to −1. (+1/−1) lies 2.50 eV above the valence-band top and 0.36 eV below the conduction-band bottom. It takes more than one electron at once (negative U), and there the charge 0 lies 0.32 eV higher by a hydrogen-like estimate.", "Counting from the valence-band top, the study from r²SCAN's energies, in the same gap, has (+1/−1) at 2.48 eV.", "At a charge of +1, it has 6 S at 2.43 to 2.89 Å and 1 Cu at 2.54 Å, where Cu had 3 S at 2.22 Å, and lies 0.9 Å off the site. At a charge of −1, it has 4 S at 2.40 to 2.83 Å and 1 Cu at 2.54 Å, where Cu had 3 S at 2.22 Å, and lies 0.9 Å off the site.", "HSE06 often makes so wide a gap too narrow, by a few tenths of an eV or, in the widest, by over 2 eV, so levels may lie further from one edge or both than is given, and one just inside the true gap may be missed."], "on_the_method": {"known_error": "Twenty donors' levels were 0.13 eV from measured ones on average, but the eight deeper than 0.1 eV were 0.3 off and the worst 1.2."}}, "run_times": {"this_property": ["Our DFT code, r²SCAN single point (24 atoms, 36 k-points): 18 s on 4 vCPUs (AMD EPYC).", "Our DFT code, HSE06 single point with band energies (24 atoms, 36 k-points, bands at 3 k-points): 3.8 min on 16 vCPUs (AMD EPYC).", "Our DFT code, r²SCAN single point with band energies (24 atoms, 45 k-points, bands at 4 k-points): 28 s on 4 vCPUs (AMD EPYC).", "Our DFT code, r²SCAN DFPT Γ-point phonons, permittivity and Born charges with their ground state (24 atoms, 45 k-points, further k-points of its own for the field's response): 2.0 min on 16 vCPUs (AMD EPYC).", "pydefect, finite-size charge corrections, 11 runs: 2 to 4 s each on 4 vCPUs, summing to 24 s.", "Its runs, timed or not, include those on the perfect crystal, and the semilocal search for the defect's structures."]}}